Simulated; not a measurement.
{"formula": "Ba2In2Se5", "space_group": "Pbca", "property": "the gap and the moments in HISS, a hybrid with two range separations", "method": {"name": "a middle-range hybrid, starting from the crystal as relaxed in r²SCAN+rVV10", "program": "dft", "run_in": "HISS", "in_general": "HISS has exact exchange only at middle range (Lucero et al., 2012). Spin–orbit coupling and zero-point motion are left out. Allowing for those, in our tests it usually beat HSE06 in main-group semiconductors above 1.5 eV (tetrahedral ones mostly within 0.3), copper and silver halides, and wide-gap ionic crystals, though there it stays too narrow. Narrower gaps were too wide, and transition-metal oxides' by up to 3 eV. The DFT code gives the levels and the moments, and our own scripts find the band edges among them.", "caveats": ["The authors of HISS fitted its three parameters partly to the band gaps of a small set of solids, and this crystal may have been among them."]}, "notes": ["The DFT code calculated the crystal as relaxed in r²SCAN+rVV10, with no atom moved, in HISS, which has exact exchange only at middle range, on PBE: at most 36%, where two electrons are 0.8 Å apart, and none where they meet or are far apart."], "structure": {"cell": {"a": 12.254, "b": 13.684, "c": 13.19}, "sites": [["Ba", "8c", 0.0053, 0.1916, 0.0306], ["Ba", "8c", 0.2495, 0.6902, 0.7452], ["In", "8c", 0.0604, 0.5512, 0.1942], ["In", "8c", 0.2285, 0.0272, 0.465], ["Se", "8c", 0.002, 0.7268, 0.2162], ["Se", "8c", 0.0676, 0.5743, 0.8935], ["Se", "8c", 0.0888, 0.0262, 0.8758], ["Se", "8c", 0.2326, 0.0434, 0.146], ["Se", "8c", 0.2419, 0.212, 0.4879]], "relaxed_in": "r²SCAN+rVV10", "starting_structure": "a measured one from the Crystallography Open Database"}, "values": {"band_gap_by_HISS_in_eV": 2.73, "excess_of_the_least_direct_gap_over_the_band_gap_by_HISS_in_eV": 0}, "notes_on_the_results": {"notes": ["Band gap (HISS): 2.73 eV, direct, at Γ. r²SCAN+rVV10's own gap is 1.91 eV, and direct."]}, "run_times": {"this_calculation": ["HISS single point (72 atoms, 2 k-points): 31 min on 32 vCPUs (AMD EPYC)."]}}